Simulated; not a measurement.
{"formula": "Ni", "space_group": "Fm-3m", "property": "sound speeds, the Debye temperature, and rough estimates of the thermal conductivity", "method": {"name": "Christoffel's equation for sound, starting from the crystal as relaxed in rVV10", "program": "VASP 6.6.1", "run_in": "rVV10", "by_quantity": ["Debye temperature, longitudinal speed of sound, transverse speed of sound: rVV10, from the elastic constants"], "in_general": "The elastic constants, from strained cells in the ground state's own method, give the speeds and the Debye temperature. Cahill's model gives the conductivity of a glass, and Slack's formula a rough one for the crystal, with no scattering calculated and the anharmonicity guessed from Poisson's ratio. In our test on 51 measured crystals, with r²SCAN's elastic constants, Slack's was typically off by a factor of 2.6, either way. The ground state's own program gives the stresses. Our own scripts fit the elastic constants to them, and apply the published formulas."}, "structure": {"cell": {"a": 3.536}, "sites": [["Ni", "4a", 0, 0, 0]], "relaxed_in": "rVV10", "starting_structure": "a measured one from the Crystallography Open Database"}, "values": {"longitudinal_sound_speed_of_a_polycrystal_in_km/s": 6.07, "shear_sound_speed_of_a_polycrystal_in_km/s": 3.26, "Debye_mean_of_the_sound_speeds_in_km/s": 3.6, "highest_sound_speed_in_any_direction_in_km/s": 6.49, "lowest_sound_speed_in_any_direction_in_km/s": 2.57, "acoustic_impedance_of_a_polycrystal_in_MRayl": 53.5, "Debye_temperature_from_the_elastic_constants_in_K": 481, "least_lattice_thermal_conductivity_at_300_K_by_Cahill's_model_in_W/(m_K)": 1.19, "lattice_thermal_conductivity_at_300_K_by_Slack's_formula_in_W/(m_K)": null}, "notes_on_the_results": {"notes": ["Sound, from the elastic constants by VASP's rVV10: in a polycrystal 6.07 km/s lengthwise and 3.26 in shear, from a bulk modulus of 200 GPa, a shear modulus of 93.6 GPa and a density of 8.81 g/cm³. Its acoustic impedance is 53.5 MRayl.", "The three waves' speeds in km/s are 5.61, 3.82 and 3.82 along a. Over all directions they range from 2.57 to 6.49.", "Debye temperature: 481 K, from a mean speed of 3.60 km/s, which is over the single crystal's directions and weights the slowest waves most.", "Cahill's model gives 1.19 W/(m K) at 300 K for the conductivity that its lattice would have as a glass, which is roughly the least that it could have.", "In rVV10 it is a metal, whose electrons carry and scatter heat, so Slack's estimate is left out."]}, "run_times": {"this_calculation": ["The learned potential PET-OMat, finite-difference Hessian to precondition DFT's relaxation, 3 runs (1 atom): 1 to 2 s each on 4 vCPUs (Intel Xeon), summing to 4 s.", "VASP, rVV10 relaxation in a fixed cell for the elastic constants, 3 runs (1 atom, 32×32×32 k-mesh, spin-polarised, 1 step): 50 s to 4.0 min each on 16 vCPUs, summing to 8.8 min.", "Together these used 2.4 vCPU-hours."]}}